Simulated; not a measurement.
{"formula": "WCr3B2", "space_group": "Fmm2", "property": "Bader charges", "method": {"name": "r²SCAN, with Bader's analysis of the density", "program": "our DFT code", "known_error": "In our tests on over 100 crystals, our DFT code's and VASP's mean charges of an element differed by 0.01 e in the median, and by about 0.3 e at most, in perchlorates, where our DFT code's match a calculation with all the electrons."}, "notes": ["A Bader charge is not an oxidation state: in a salt it's usually smaller, and in an alloy it also counts how the atoms share the space.", "Our own script averages the atoms' charges, and gives any maximum of the density on a bond between two like atoms of a non-metal or metalloid to those atoms.", "Electrons between the atoms, as in an electride, count as an atom's unless the density has a maximum there.", "The values leave out spin–orbit coupling.", "The remaining notes are on the crystal's structure and ground state.", "r²SCAN puts the magnetic metals Cr, Fe and Co too low in energy beside many of their compounds, so one that has been made can seem unstable, most of all where that element is among its competing phases.", "r²SCAN can give a metal moments that are too large, or that the real one lacks, and can choose the wrong order."], "values": {"mean_charges_e": {"W": 0.34, "Cr": 0.62, "B": -1.1}, "mean_basin_volumes_Å3": {"W": 14.2, "Cr": 9.7, "B": 9.0}}, "structure": {"cell": {"a": 4.396, "b": 7.476, "c": 7.443}, "sites": [["W", "4a", 0, 0, 0], ["Cr", "4a", 0, 0, 0.3335], ["Cr", "8c", 0, 0.1702, 0.6614], ["B", "8b", 0.25, 0.25, 0.4088]], "relaxed_in": "r²SCAN", "starting_structure": "a calculated one from the Open Quantum Materials Database"}, "ground_state": {"method": "r²SCAN", "program": "our DFT code", "energy_above_hull_meV_per_atom": 106, "magnetic_order": "antiferromagnetic"}, "run_times": {"this_property": ["Our DFT code, r²SCAN single point with Bader charges (6 atoms, 1,372 k-points, spin-polarised): 64 s on 16 vCPUs (AMD EPYC)."]}}